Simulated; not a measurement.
{"formula": "MgZnSi2As4", "space_group": "I-4", "property": "large polarons", "method": {"name": "r²SCAN, by Fröhlich's model and Feynman's solution of it, from the band masses, the Born charges and the vibrations at Γ", "program": "dft", "known_error": "In our tests on six simple semiconductors and halides, the electrons' coupling lay within 20% of the value that follows from measurements in five (listed by Devreese, arXiv:cond-mat/0004497) and was half of it in CuCl (whose measured phonon we took from memory), and holes, edges of d or f bands and compounds of Pb, Bi or Po weren't tested."}, "notes": ["Spin–orbit coupling is left out. Where an edge is made of the levels of As, other than s levels, it can change that carrier's mass severalfold, and the other values change with the mass.", "Masses are in electron masses, at the polar phonons' energy from each band edge, and α is the Fröhlich coupling. The model leaves out short-range forces, which can trap a carrier whatever its α.", "Here k is in the reciprocal vectors of the cell that is given.", "The remaining notes are on the crystal's structure and ground state.", "The gap in r²SCAN is typically 20 to 30% too narrow, by our tests."], "caution": "Some of these results are doubtful; see the notes after them.", "values": {"electron_frohlich_coupling": 0.197, "electron_polaron_binding_meV": 7.7, "electron_polaron_mass_m_e": 0.39, "hole_frohlich_coupling": 0.177, "hole_polaron_binding_meV": 6.8, "hole_polaron_mass_m_e": 0.34, "mean_longitudinal_polar_phonon_meV": 39}, "structure": {"cell": {"a": 5.742, "c": 10.893}, "sites": [["Mg", "2a", 0, 0, 0], ["Zn", "2c", 0, 0.5, 0.25], ["Si", "2b", 0, 0, 0.5], ["Si", "2d", 0, 0.5, 0.75], ["As", "8g", 0.2253, 0.2425, 0.6282]], "relaxed_in": "r²SCAN", "starting_structure": "a calculated one from the Open Quantum Materials Database"}, "ground_state": {"method": "r²SCAN", "program": "dft", "energy_above_hull_meV_per_atom": 14, "magnetic_order": "none"}, "notes_on_the_results": {"notes": ["ε∞ is 9.90 and ε₀ is 11.9, and 1/ε∞ − 1/ε₀, as a mean over directions, is 0.0167. The longitudinal polar modes that screen most lie between 25 and 51 meV.", "Electrons, at Γ: the conductivity mass is 0.37, and α uses ⟨√m⟩² = 0.39. Summed over the polar modes, α is 0.20, and with a mean phonon of 39 meV the length √(ħ/2mω) is 15.8 Å. The polaron is bound by 7.7 meV, and its mass is 0.39. Another valley at the zone-boundary point k = (0.5, 0.5, 0), 0.08 eV further from the gap, is left out.", "Holes, at Γ: the conductivity mass is 0.33, and α uses ⟨√m⟩² = 0.30. Summed over the polar modes, α is 0.18, and with a mean phonon of 39 meV the length √(ħ/2mω) is 18.0 Å. The polaron is bound by 6.8 meV, and its mass is 0.34. With the band's anisotropy, the coupling adds to the polaron's mass, to first order, as α = 0.20 would in a round band. By direction and band, the masses run from about 0.12 to 0.43 or more, so one mass stands for them only roughly.", "Each band within 0.12 eV of an edge is calculated out to 0.4 Å⁻¹ from it, and interpolated smoothly between the calculated directions. The conductivity mass is from the carriers' mean squared speed in those bands, by Boltzmann's weights. Their kT is set to two fifths of the phonons' energy, so that a parabolic band's current would be carried at that energy.", "For the coupling and the range of masses, a band is taken as a parabola in each direction, which understates α and the polaron's mass where it flattens further out. Where it doesn't reach the phonons' energy, the parabola is fitted where it comes nearest to that, and is rough. In the coupling, a split-off band counts by its Boltzmann factor at 300 K, or is left out if it's over 0.04 eV away and flat in some direction. A polaron's mass is the conductivity mass times the factor that Feynman's whole solution gives for the ellipsoid that best fits its band.", "With so narrow a calculated gap, ε∞ and a light band's mass can be far off, and the polarons' values with them."]}, "run_times": {"this_property": ["r²SCAN DFPT Γ-point phonons, permittivity and Born charges with their ground state (8 atoms, 128 k-points, 128-point k-mesh for the density and further k-points of its own for the field's response): 58 s on 16 vCPUs (AMD EPYC).", "r²SCAN single point with band energies, 5 runs (8 atoms, 4×4×4 k-mesh): from 7 s (bands at 15 k-points) to 13 s (bands at 49 k-points) on 4 vCPUs (AMD EPYC), summing to 47 s.", "Together these used 19 vCPU-minutes."]}}